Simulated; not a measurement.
{"formula": "Ca", "space_group": "Fm-3m", "property": "relaxed structure and ground state", "method": {"name": "rVV10", "program": "VASP 6.6.1", "in_general": "The crystal is relaxed with density functional theory in VASP, a plane-wave PAW code, using rVV10, a nonlocal van der Waals functional, with spin. DFT starts from a learned potential's guess (PET-MAD or PET-OMat) where that lies near the starting structure, and from the starting structure too where the guess goes far. A few collinear magnetic orders are tried wherever a moment survives, and the relaxation keeps the starting symmetry unless such an order lowers it. All this is at 0 K, for perfectly ordered crystals, without zero-point energy, spin–orbit coupling or a Hubbard U. VASP gives the energies, forces and stresses, and our own optimiser moves the atoms and the cell, with the stress corrected for the finite cutoff."}, "structure": {"cell": {"a": 5.453}, "sites": [["Ca", "4a", 0, 0, 0]], "relaxed_in": "rVV10", "starting_structure": "a measured one from the Crystallography Open Database", "before_relaxation": {"space_group": "Fm-3m", "cell": {"a": 5.588}, "sites": [["Ca", "4a", 0, 0, 0]]}}, "values": {"volume_Å3_per_atom": 40.54, "density_g_per_cm3": 1.64, "formation_energy_eV_per_atom": 0.0, "band_gap_eV": 0.0, "magnetic_order": "none"}, "measured": ["Measured at 299 K: a = 5.588 Å (Bernstein and Smith, Acta Crystallographica, 1959; COD 9011033). The relaxed volume is 7.1% smaller."], "notes_on_the_results": {"notes": ["Relaxed Ca: space group Fm-3m, 1 atom in the primitive cell, 40.54 Å³ per atom, 1.64 g/cm³", "Neighbours: Ca has 12 Ca at 3.86 Å [cuboctahedron].", "Formation energy: 0.000 eV per atom, from fcc Ca (space group Fm-3m).", "Magnetism: no moments survive from a start with parallel spins.", "Band gap (rVV10): none, so it is a metal. The density of states at the Fermi level, averaged over about 0.1 eV, is 1.45 per eV per atom."]}, "run_times": {"this_calculation": ["VASP, rVV10 single point (1 atom, 5×5×5 k-mesh, spin-polarised, light settings): 11 s on 16 vCPUs (AMD EPYC).", "The learned potential PET-OMat, finite-difference Hessian to precondition DFT's relaxation, 3 runs (1 atom): 9 s each on 4 vCPUs (AMD EPYC), summing to 27 s.", "VASP, rVV10 relaxation, 3 runs (1 atom): from 24 s (11×11×11 k-mesh, 3 steps) to 49 s (14×14×14 k-mesh, 3 steps) on 16 vCPUs, summing to 1.8 min.", "VASP, rVV10 single point with band energies (1 atom, 10×10×10 k-mesh, bands at 108 k-points): 22 s on 16 vCPUs (AMD EPYC).", "Together these used 39 vCPU-minutes."]}}